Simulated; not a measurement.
{"series": "Si on the Hf site of amorphous HfO₂ in a stack of amorphous HfO₂ on amorphous InGaZn₄O₇, by its depth at interface 1, amorphous InGaZn₄O₇ under amorphous HfO₂", "what_changes": "its depth, and with it the local bonds and strain, and the potential of any built-in field, which in a glass is an accident of this small cell", "about": "These values are gathered from the members' own records, and the series may have further members that aren't given here. A pair of members is compared in the methods that have both. The methods disagree on it if two put it in opposite orders, each by more than any stated margin, and it's otherwise too close to tell if one is within that margin. Signs are counted likewise. A percentage is null where the mean size is within the margin. Agreement between methods doesn't show that they're right.", "quantities": [{"quantity": "the formation energy of charge 0, in eV, with atoms exchanged with their elements", "methods_and_checks": ["Plane-wave PAW DFT, with waves that fade out about a cutoff of 510 eV and end at 561, the one k-point (¼, ¼, ¼) and 0.01 eV of Gaussian smearing. The meta-GGA r²SCAN and the screened hybrid HSE06 each relaxed all the atoms, at a fixed lattice. Each cell is a periodic stack of 200 to 350 atoms or so, and a charge's images are corrected for in a model of layered dielectrics. Each charge has the lowest form that a search found near that site with the charge kept at the defect. Where a level lies outside the stack's gap, one of its charges is only metastable, and may lie several eV over a form that gives its carrier to the bands. A layer's band edges are calculated apart, in the same functional on a k-mesh, and lined up by the potential at its inner atoms. They are the bulk material's, and lack a thin layer's confinement, though a monolayer's are those of the lone sheet. A crystal's have r²SCAN's shift from spin–orbit coupling, which nothing else has, and a glass's lie in the tails of its bands. Against 10 measured levels of dangling bonds at Si and SiC under SiO₂, HSE06 was 0.58 eV off on average (28% of the gap). That failed our check, as it did no better between like cases than predicting no change. On Si its +1/0 levels were on average 0.31 eV too low (28%), and its 0/−1 levels 0.13 eV too high (12%). On SiC those of a C adatom over a second-layer C, which may not be the measured centre, were 2.01 eV too high (62%). Against 46 measured levels of main-group defects in bulk crystals, placed in the middle of such stacks' channels, HSE06 gave a value for 43, and was 0.13 eV off on average (7% of the gap). That missed our marks, but beat predicting no change between like cases. Against 24 measured levels of transition metals placed likewise, HSE06 was 0.18 eV off on average (13% of the gap). That passed our check. Against 9 measured levels in insulators, which are less surely assigned, HSE06 gave a value for 7, and was 0.54 eV off on average (8% of the insulator's calculated gap), mostly too low. That missed our marks, but beat predicting no change between like cases. Against 36 measured valence offsets at insulators, HSE06 was 0.73 eV off on average (36% of their size), mostly too low. That missed our marks, but beat predicting no change between like cases. HSE06's isotropic hyperfine couplings were a median of 22% from 9 measured ones. That missed our marks, but beat predicting no change between like cases."], "members": [{"member": "1.0 Å into the amorphous HfO₂ from interface 1, amorphous InGaZn₄O₇ under amorphous HfO₂ (at Hf169, which was bonded to seven O)", "note": "In HSE06's charge 0 the stack has rebonded well beyond the defect, and an atom over 5 Å away has moved by over 1 Å. Its energy and levels include that rearrangement.", "HSE06": 2.19, "HISS": 2.23, "r²SCAN": 2.52}, {"member": "1.2 Å into the amorphous HfO₂ from interface 1, amorphous InGaZn₄O₇ under amorphous HfO₂ (at Hf175, which was bonded to five O)", "note": "In HSE06 these atoms have left their sites in the clean stack, by up to 1.7 Å: in charge 0, O210. The energies and levels of such a charge include that rearrangement. In charge 0 the atoms ended in different forms in HSE06 and r²SCAN, so part of their difference is one of structure.", "HSE06": 1.7, "HISS": 1.74, "r²SCAN": 1.88}, {"member": "2.5 Å into the amorphous HfO₂ from interface 1, amorphous InGaZn₄O₇ under amorphous HfO₂ (at Hf182, which was bonded to seven O)", "note": "In HSE06 these atoms have left their sites in the clean stack, by up to 2.0 Å: in charge +2 and +1, O117, O199 and O241; in charge 0, O117, O199, O210 and O241. The energies and levels of such a charge include that rearrangement. In charge 0 the atoms ended in different forms in HSE06 and r²SCAN, so part of their difference is one of structure. In HSE06's charge +2 the stack's own anions have bonded to each other (O77–O184), which takes two holes. A level that makes such a bond may be the stack's own, and the search reaches it beside only some defects. In HSE06's charge +2, +1 and 0 the atoms that have moved or rebonded reach nearly or right across the cell, so that form may need its own periodic images. ", "HSE06": 2.82, "HISS": 2.81, "r²SCAN": 3.08}, {"member": "5.4 Å into the amorphous HfO₂ from interface 1, amorphous InGaZn₄O₇ under amorphous HfO₂ (at Hf159, which was bonded to seven O)", "note": "In HSE06's charge 0 the atoms that have moved or rebonded reach nearly or right across the cell, so that form may need its own periodic images. A cell of twice the area gave no check of it.", "HSE06": 2.99, "HISS": 2.94, "r²SCAN": 3.41}], "agreement": {"margin": 0.05, "all methods": {"on_each_member's_sign": {"agree": 4, "disagree": 0}, "on_each_pair's_order": {"agree": 6, "disagree": 0}}, "HISS against HSE06": {"on_each_member's_sign": {"agree": 4, "disagree": 0}, "on_each_pair's_order": {"agree": 6, "disagree": 0}, "mean_difference": 0.005, "mean_absolute_difference_as_percent_of_the_mean_size": 1.4, "mean_absolute_difference_in_changes_between_members_as_percent_of_their_mean_size": 7.1}, "r²SCAN against HSE06": {"on_each_member's_sign": {"agree": 4, "disagree": 0}, "on_each_pair's_order": {"agree": 6, "disagree": 0}, "mean_difference": 0.298, "mean_absolute_difference_as_percent_of_the_mean_size": 12.3, "mean_absolute_difference_in_changes_between_members_as_percent_of_their_mean_size": 17.6}}}]}